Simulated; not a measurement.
{"formula": "Mg2NbN3", "space_group": "C2/c", "property": "spin–orbit splittings at the band edges", "method": {"name": "r²SCAN with spin–orbit coupling", "program": "dft", "known_error": "In our tests on 11 semiconductors with no atom heavier than tellurium, r²SCAN's split-off energies were typically 5% under the measured ones (in Carrier and Wei, arXiv:cond-mat/0403409), while its gaps are usually too narrow, and its spin splittings have had only one test against measurement (Sakano et al., arXiv:1205.3005)."}, "notes": ["The bands, and so the gap, were made self-consistent with spin–orbit coupling, with no atom moved.", "The crystal has an inversion, which with time reversal keeps every level twofold, so no band's spins are split.", "Coordinates of k are in the reciprocal axes of the conventional cell.", "The remaining notes are on the crystal's structure and ground state.", "The gap in r²SCAN is typically 20 to 30% too narrow, by our tests."], "structure": {"cell": {"a": 9.485, "b": 6.153, "c": 5.7, "beta": 117.83}, "sites": [["Mg", "8f", 0.1649, 0.0806, 0.0772], ["Nb", "4e", 0, 0.4106, 0.25], ["N", "4e", 0, 0.0995, 0.25], ["N", "8f", 0.1563, 0.4303, 0.0736]], "relaxed_in": "r²SCAN", "starting_structure": "a calculated one from the Materials Project"}, "values": {"r²SCAN_gap_without_the_coupling_eV": 1.67, "r²SCAN_gap_with_the_coupling_eV": 1.67, "valence_top_at": "Γ", "conduction_bottom_at": "near k = (0.57, 0, −0.29)", "valence_spin_splitting_meV": 0, "valence_spin_splitting_coefficient_α_eV_Å": 0, "conduction_spin_splitting_meV": 0, "conduction_spin_splitting_coefficient_α_eV_Å": 0}, "ground_state": {"method": "r²SCAN", "program": "dft", "energy_above_hull_meV_per_atom": 0, "magnetic_order": "none"}, "notes_on_the_results": {"notes": ["Without the coupling, neither edge is a threefold level that lies clear of the other bands, so no split-off energy is given."]}, "run_times": {"this_property": ["r²SCAN+SOC single point with band energies (12 atoms, 60 k-points, with a search for the band edges over many further k-points): 11 s on 16 vCPUs (AMD EPYC)."]}}